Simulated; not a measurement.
{"material": "ZrO2 with Be on 3.12% of the cation sites and compensating vacancies on 1.56% of the O sites, stress-free", "wanted": "its permittivity, stiffness and piezoelectric constants", "series": ["ZrO2 with 1 X on cation sites and 1 anion vacancy, in a cell of 32 formula units, stress-free: the element X changes", "Fluorite oxides with 1 Be on cation sites and 1 anion vacancy, in a cell of 32 formula units, stress-free: the host changes", "ZrO2 with n Be on cation sites and n anion vacancies, in a cell of 32 formula units, stress-free: the number n changes"], "method": "Plane-wave PAW DFT in our DFT code, at 0 K, in a neutral periodic cell of 32 formula units, Zr31BeO63, with a smooth cutoff centred at 570 eV (510 in HSE06). Structures were searched with the learned potential PET-MAD, and relaxed on the forces of r²SCAN+rVV10. The cations are in one fixed quasi-random arrangement. Vacancies and guest anions are on the lowest sites that a search of each stress-free phase found. The search for the tetragonal phase leans against forms in which Hf and Zr lose their eighth bond, so such a form can lie lower. The cell's edges are relaxed and its angles held, but for the monoclinic one. Values in r²SCAN, PBEsol, LDA and HSE06 are each relaxed again in that functional, on its own lattice. Gaps are between the last filled and the first empty level on four k-points that include Γ, after a search for lower electronic states. Optical permittivities and Born charges are by perturbation theory, on k-points that our DFT code refines. The ions' harmonic response, the stiffness and the Berry phases are by finite differences on the k-point (¼, ¼, ¼), and in HSE06 on those four points.", "definitions": "Permittivities are relative and at fixed strain, stiffnesses are at fixed field, and piezoelectric constants are the proper ones. All are those of one domain, with no part from moving walls, hopping defects or a change of phase. Axes 1, 2 and 3 are x, y and z, which lie along or near each cell's a, b and c. In the polar phase a is the long axis, and c points along the polarisation as counted from the fluorite structure. The tetragonal phase has a cell like the fluorite's, and its fourfold axis is that of its largest shift, which is usually a. d33f is along c, with the plane across it clamped. A mean is a third of the trace. The effective polar frequency is that at which one vibration with all the Born charges' strength would give the ions' part of the permittivity. The shifts are means along axis 3, for a field or a strain along it, and linearity is tested only there. Coordinations are Hoppe's effective ones.", "known_errors": ["Mean errors of r²SCAN+rVV10 against measurements at room temperature, with marks that were set beforehand: monoclinic and polar fluorites' static permittivity, 17% on 4 values (mark 25%); bulk yttria-stabilised zirconia's static permittivity, 21% on 4 values (mark 20%) and 44% on 1 change with doping, which misses; doped tetragonal and cubic films' static permittivity, 41% on 6 values (mark 25%), which misses; yttria-stabilised zirconia's optical permittivity, 9% on 1 value (mark 10%).", "For HfO2 and its alloys alone, the sizes were off by these amounts: static permittivity −31 to +145% (8 values).", "For ZrO2 and its alloys alone, the sizes were off by these amounts: static permittivity −11 to +27% (6 values); optical permittivity +9% (1 value).", "Laboratories differ by up to about half on these permittivities. Stiffnesses, piezoelectric constants, strained films and uncompensated vacancies weren't checked against measurements.", "Against denser k-meshes, in one or two doped cells, the semilocal permittivities, stiffnesses and e33 moved by 0.2% at most, and the shears' e by under 2%, but the one k-point splits tetragonal HfO2's two equal principal values by up to 6%.", "In 16 polar cells VASP, along our DFT code's patterns of shifts, differed on average by 2.9% in the ions' part of ε33, 3.7% in e33 and 0.6% in C33.", "In 3 doped hafnias, the standard deviation between two or three quasi-random arrangements was 0 to 2% in the monoclinic phase's mean static permittivity, 1 to 5% in the polar one's, 18 to 39% in the tetragonal one's and 7 to 43% in e33.", "In 5 doped zirconias, the standard deviation between two or three quasi-random arrangements was 0 to 1% in the monoclinic phase's mean static permittivity, 1 to 10% in the polar one's, 2 to 7% in the tetragonal one's and 3 to 32% in e33."], "doubts": ["Some of these results are doubtful; see the notes after them."], "phases": {"polar orthorhombic (Pca2₁)": {"mean_static_permittivity": {"r²SCAN+rVV10": 25.6, "r²SCAN": 27.1, "PBEsol": 29.8, "LDA": 27.1, "HSE06": 27.2}, "static_permittivity_11_22_33": {"r²SCAN+rVV10": [21.3, 26.9, 28.8], "r²SCAN": [22.0, 28.3, 31.1], "PBEsol": [23.6, 29.9, 35.8], "LDA": [22.0, 27.3, 32.1], "HSE06": [21.8, 27.5, 32.3]}, "mean_optical_permittivity": {"r²SCAN+rVV10": 4.97, "r²SCAN": 4.94, "PBEsol": 5.41, "LDA": 5.4, "HSE06": 4.6}, "e33_C_per_m2": {"r²SCAN+rVV10": -2.13, "r²SCAN": -2.13, "PBEsol": -3.01, "LDA": -2.9, "HSE06": -2.31}, "e31_C_per_m2": {"r²SCAN+rVV10": -1.54, "r²SCAN": -1.77, "PBEsol": -1.09, "LDA": -0.71, "HSE06": -1.71}, "e32_C_per_m2": {"r²SCAN+rVV10": -2.06, "r²SCAN": -2.21, "PBEsol": -2.75, "LDA": -2.36, "HSE06": -2.38}, "e15_C_per_m2": {"r²SCAN+rVV10": -0.09, "r²SCAN": -0.06, "PBEsol": 0.3, "LDA": 0.3, "HSE06": 0.13}, "e24_C_per_m2": {"r²SCAN+rVV10": 0.7, "r²SCAN": 0.73, "PBEsol": 0.94, "LDA": 0.89, "HSE06": 0.7}, "d33_pm_per_V": {"r²SCAN+rVV10": -4.6, "r²SCAN": -4.4, "PBEsol": -11.7, "LDA": -9.8, "HSE06": -5.6}, "d31_pm_per_V": {"r²SCAN+rVV10": -1.5, "r²SCAN": -2.4, "PBEsol": 5.7, "LDA": 4.9, "HSE06": -1.3}, "d32_pm_per_V": {"r²SCAN+rVV10": -3.8, "r²SCAN": -4.3, "PBEsol": -9.6, "LDA": -6.6, "HSE06": -5.5}, "d15_pm_per_V": {"r²SCAN+rVV10": -1.2, "r²SCAN": -0.7, "PBEsol": 8.8, "LDA": 6.0, "HSE06": 3.4}, "d24_pm_per_V": {"r²SCAN+rVV10": 8.7, "r²SCAN": 9.4, "PBEsol": 16.3, "LDA": 12.9, "HSE06": 9.4}, "d33f_pm_per_V": {"r²SCAN+rVV10": -6.31, "r²SCAN": -6.45, "PBEsol": -12.2, "LDA": -9.89, "HSE06": -7.53}, "C11_C22_C33_GPa": {"r²SCAN+rVV10": [346, 362, 346], "r²SCAN": [323, 358, 349], "PBEsol": [333, 339, 320], "LDA": [368, 364, 337], "HSE06": [319, 369, 362]}, "C23_C13_C12_GPa": {"r²SCAN+rVV10": [113, 107, 139], "r²SCAN": [111, 99, 128], "PBEsol": [98, 115, 142], "LDA": [112, 133, 160], "HSE06": [111, 98, 128]}, "C44_C55_C66_GPa": {"r²SCAN+rVV10": [81, 77, 113], "r²SCAN": [79, 66, 108], "PBEsol": [71, 56, 107], "LDA": [77, 68, 115], "HSE06": [80, 55, 107]}, "Hill_bulk_and_shear_moduli_GPa": {"r²SCAN+rVV10": [196, 99], "r²SCAN": [189, 94], "PBEsol": [186, 84], "LDA": [207, 93], "HSE06": [190, 91]}, "gap_eV": {"r²SCAN+rVV10": 4.0, "r²SCAN": 4.08, "PBEsol": 3.62, "LDA": 3.62, "HSE06": 5.28}, "lattice_constants_A": {"r²SCAN+rVV10": [5.27, 5.077, 5.073], "r²SCAN": [5.286, 5.089, 5.089], "PBEsol": [5.253, 5.069, 5.064], "LDA": [5.208, 5.034, 5.025], "HSE06": [5.267, 5.075, 5.076]}, "what_explains_them_in_r²SCAN+rVV10": {"volume_per_cation_site_A3": 33.93, "density_g_per_cm3": 5.88, "by_element": {"Be": {"coordination": 3.0, "bond_A": 1.564, "bader_charge_e": 1.76, "mean_born_charge_e": 1.99, "shift_against_O_pm_per_MV_per_cm": 0.02, "shift_against_O_pm_per_percent_of_strain": 0.1}, "Zr": {"coordination": 6.6, "bond_A": 2.141, "bader_charge_e": 2.69, "mean_born_charge_e": 5.36, "shift_against_O_pm_per_MV_per_cm": 1.02, "shift_against_O_pm_per_percent_of_strain": -1.49}, "O": {"coordination": 3.3, "bond_A": 2.114, "bader_charge_e": -1.35, "mean_born_charge_e": -2.67}}, "largest_shear_stress_that_the_held_shape_leaves_GPa": 0.8, "anions'_mean_polar_shift_A": 0.264, "vacancies'_and_guest_anions'_sites": [{"what": "anion vacancy", "bonded_sites": ["Be", "Zr", "Zr", "Zr"], "nearest_dopant_A": 2.2}], "effective_polar_frequency_per_cm": 299, "ions'_part_of_the_permittivity_33": {"linear": 23.8, "between fields of ±1 MV/cm": 24.0}, "with_the_ions_clamped": {"e33_C_per_m2": 0.63, "C33_GPa": 421}, "ions'_part_of_e33_C_per_m2": {"linear": -2.76, "between strains of ±0.5%": -2.77}}}, "tetragonal (P4₂/nmc)": {"mean_static_permittivity": {"r²SCAN+rVV10": 47.5, "r²SCAN": 47.6, "PBEsol": 46.4, "LDA": 37.5, "HSE06": 33.8}, "static_permittivity's_principal_values": {"r²SCAN+rVV10": [19.4, 56.6, 66.4], "r²SCAN": [19.7, 58.1, 65.1], "PBEsol": [20.9, 53.6, 64.8], "LDA": [22.4, 43.5, 46.6], "HSE06": [21.8, 36.4, 43.3]}, "mean_optical_permittivity": {"r²SCAN+rVV10": 5.01, "r²SCAN": 4.98, "PBEsol": 5.47, "LDA": 5.5, "HSE06": 4.62}, "gap_eV": {"r²SCAN+rVV10": 4.49, "r²SCAN": 4.5, "PBEsol": 3.94, "LDA": 3.89, "HSE06": 5.57}, "lattice_constants_A": {"r²SCAN+rVV10": [5.191, 5.078, 5.08], "r²SCAN": [5.219, 5.09, 5.094], "PBEsol": [5.17, 5.066, 5.068], "LDA": [5.092, 5.029, 5.029], "HSE06": [5.198, 5.078, 5.092]}, "share_of_Hf_and_Zr_with_eight_bonds_of_those_that_vacancies_allow": {"r²SCAN+rVV10": 1.0, "r²SCAN": 0.88, "PBEsol": 0.92, "LDA": 1.0, "HSE06": 0.55}, "no_value": {"r²SCAN+rVV10": "It's unstable against some strain, so nothing that rests on its stiffness is given."}, "what_explains_them_in_r²SCAN+rVV10": {"volume_per_cation_site_A3": 33.47, "density_g_per_cm3": 5.961, "by_element": {"Be": {"coordination": 3.9, "bond_A": 1.681, "bader_charge_e": 1.77, "mean_born_charge_e": 2.03, "shift_against_O_pm_per_MV_per_cm": 5.06}, "Zr": {"coordination": 6.6, "bond_A": 2.148, "bader_charge_e": 2.69, "mean_born_charge_e": 5.4, "shift_against_O_pm_per_MV_per_cm": 2.23}, "O": {"coordination": 3.2, "bond_A": 2.124, "bader_charge_e": -1.35, "mean_born_charge_e": -2.69}}, "largest_shear_stress_that_the_held_shape_leaves_GPa": 0.6, "anions'_mean_tetragonal_shift_along_a_b_c_A": [0.26, 0.04, 0.04], "vacancies'_and_guest_anions'_sites": [{"what": "anion vacancy", "bonded_sites": ["Be", "Zr", "Zr", "Zr"], "nearest_dopant_A": 2.1}], "effective_polar_frequency_per_cm": 210, "ions'_part_of_the_permittivity_33": {"linear": 61.1, "between fields of ±1 MV/cm": 55.9}}}, "monoclinic (P2₁/c)": {"mean_static_permittivity": {"r²SCAN+rVV10": 19.3, "r²SCAN": 19.7, "PBEsol": 20.2, "LDA": 19.1, "HSE06": 19.0}, "static_permittivity's_principal_values": {"r²SCAN+rVV10": [16.0, 20.5, 21.5], "r²SCAN": [16.4, 20.9, 21.9], "PBEsol": [16.7, 21.3, 22.5], "LDA": [15.8, 20.2, 21.3], "HSE06": [16.1, 19.9, 20.9]}, "mean_optical_permittivity": {"r²SCAN+rVV10": 4.8, "r²SCAN": 4.77, "PBEsol": 5.21, "LDA": 5.21, "HSE06": 4.44}, "Hill_bulk_and_shear_moduli_GPa": {"r²SCAN+rVV10": [179, 88]}, "gap_eV": {"r²SCAN+rVV10": 4.03, "r²SCAN": 4.09, "PBEsol": 3.6, "LDA": 3.57, "HSE06": 5.24}, "lattice_constants_A": {"r²SCAN+rVV10": [5.307, 5.125, 5.217], "r²SCAN": [5.335, 5.145, 5.216], "PBEsol": [5.305, 5.122, 5.2], "LDA": [5.249, 5.077, 5.173], "HSE06": [5.323, 5.139, 5.192]}, "what_explains_them_in_r²SCAN+rVV10": {"angles_deg": [90.0, 90.0, 99.1], "volume_per_cation_site_A3": 35.03, "density_g_per_cm3": 5.696, "by_element": {"Be": {"coordination": 3.0, "bond_A": 1.572, "bader_charge_e": 1.76, "mean_born_charge_e": 2.02, "shift_against_O_pm_per_MV_per_cm": 0.48}, "Zr": {"coordination": 6.6, "bond_A": 2.138, "bader_charge_e": 2.68, "mean_born_charge_e": 5.27, "shift_against_O_pm_per_MV_per_cm": 0.58}, "O": {"coordination": 3.3, "bond_A": 2.11, "bader_charge_e": -1.35, "mean_born_charge_e": -2.63}}, "largest_shear_stress_that_the_held_shape_leaves_GPa": 0.2, "vacancies'_and_guest_anions'_sites": [{"what": "anion vacancy", "bonded_sites": ["Be", "Zr", "Zr"], "nearest_dopant_A": 2.0}], "effective_polar_frequency_per_cm": 351, "ions'_part_of_the_permittivity_33": {"linear": 15.6, "between fields of ±1 MV/cm": 15.6}}}}, "changes": {"from": "ZrO2, stress-free", "the polar phase's mean static permittivity": {"r²SCAN+rVV10": 0.6, "r²SCAN": 1.3, "PBEsol": 3.4, "LDA": 2.6, "HSE06": 2.4, "methods_agree_on_the_sign": "yes"}, "the polar phase's e33, in C/m²": {"r²SCAN+rVV10": -0.47, "r²SCAN": -0.65, "PBEsol": -1.45, "LDA": -1.12, "HSE06": -0.9, "methods_agree_on_the_sign": "yes"}, "the polar phase's d33 with its plane clamped, in pm/V": {"r²SCAN+rVV10": -1.88, "r²SCAN": -2.55, "PBEsol": -7.91, "LDA": -5.13, "HSE06": -3.97, "methods_agree_on_the_sign": "yes"}, "the tetragonal phase's mean static permittivity": {"r²SCAN+rVV10": -1.2, "r²SCAN": -9.2, "PBEsol": -5.1, "LDA": -2.7, "HSE06": -18.5, "methods_agree_on_the_sign": "yes"}, "the monoclinic phase's mean static permittivity": {"r²SCAN+rVV10": -0.5, "r²SCAN": -0.4, "PBEsol": -0.4, "LDA": -0.4, "HSE06": -0.2, "methods_agree_on_the_sign": "too close to tell"}}, "r²SCAN+rVV10_structure_of_the_polar_phase": {"cell_A": [[10.539, 0.0, 0.0], [0.0, 10.154, 0.0], [0.0, 0.0, 10.147]], "fractional_positions": {"Be": "0.9537 0.0887 0.9910", "Zr": "0.9851 0.9912 0.5028; 0.9992 0.7406 0.7405; 0.0160 0.7604 0.2452; 0.9844 0.4849 0.0041; 0.9841 0.4887 0.4969; 0.0146 0.2563 0.7512; 0.0158 0.2517 0.2482; 0.7718 0.9872 0.7582; 0.7721 0.9841 0.2439; 0.7392 0.7572 0.0019; 0.7367 0.7584 0.5006; 0.7649 0.4863 0.7525; 0.7659 0.4903 0.2491; 0.7311 0.2559 0.0018; 0.7370 0.2535 0.4987; 0.4836 0.9887 0.0013; 0.4915 0.9891 0.4961; 0.5169 0.7551 0.7492; 0.5176 0.7545 0.2510; 0.4861 0.4876 0.0043; 0.4868 0.4896 0.5002; 0.5175 0.2579 0.7490; 0.5165 0.2534 0.2519; 0.2745 0.0025 0.7391; 0.2650 0.9859 0.2490; 0.2403 0.7467 0.0078; 0.2357 0.7580 0.5041; 0.2637 0.4940 0.7538; 0.2644 0.4882 0.2548; 0.2345 0.2535 0.0016; 0.2339 0.2598 0.5002", "O": "0.8678 0.8393 0.8661; 0.8841 0.8583 0.6212; 0.8687 0.8574 0.3777; 0.8719 0.8361 0.1329; 0.9344 0.5755 0.8208; 0.8234 0.5956 0.5793; 0.9336 0.5891 0.3189; 0.8149 0.5806 0.0648; 0.8649 0.3480 0.8756; 0.8860 0.3553 0.6237; 0.8655 0.3559 0.3746; 0.8833 0.3514 0.1265; 0.9386 0.0891 0.8358; 0.8225 0.0934 0.5820; 0.9329 0.0902 0.3267; 0.8238 0.0900 0.0676; 0.6133 0.8882 0.8748; 0.6387 0.8933 0.6256; 0.6193 0.8893 0.3734; 0.6328 0.8944 0.1230; 0.6802 0.6525 0.8191; 0.5683 0.6573 0.5726; 0.6844 0.6551 0.3248; 0.5697 0.6544 0.0747; 0.6144 0.3913 0.8749; 0.6368 0.3913 0.6235; 0.6159 0.3900 0.3749; 0.6333 0.3900 0.1257; 0.6839 0.1558 0.8220; 0.5678 0.1588 0.5687; 0.6853 0.1540 0.3204; 0.5674 0.1562 0.0710; 0.3473 0.8668 0.8763; 0.3890 0.8581 0.6235; 0.3671 0.8520 0.3751; 0.3900 0.8512 0.1240; 0.4244 0.5982 0.8312; 0.3187 0.5929 0.5771; 0.4345 0.5869 0.3234; 0.3199 0.5855 0.0783; 0.3646 0.3578 0.8757; 0.3838 0.3585 0.6275; 0.3663 0.3536 0.3773; 0.3854 0.3525 0.1267; 0.4375 0.0924 0.8204; 0.3223 0.0912 0.5647; 0.4359 0.0846 0.3180; 0.3175 0.0882 0.0727; 0.1316 0.8899 0.6491; 0.1183 0.8929 0.3821; 0.1461 0.8772 0.1260; 0.1727 0.6720 0.8249; 0.0671 0.6576 0.5664; 0.1853 0.6549 0.3269; 0.0690 0.6495 0.0738; 0.1163 0.3922 0.8743; 0.1349 0.3950 0.6248; 0.1154 0.3881 0.3752; 0.1361 0.3889 0.1263; 0.1848 0.1568 0.8205; 0.0718 0.1564 0.5749; 0.1843 0.1558 0.3196; 0.0621 0.1593 0.0643"}}, "notes_on_the_results": {"doubts": ["The polar phase's softest strain has a modulus of 76 GPa in r²SCAN+rVV10, 65 GPa in r²SCAN, 47 GPa in PBEsol, 62 GPa in LDA and 52 GPa in HSE06, so the constants d that involve it are uncertain.", "In HSE06 the tetragonal cell has distorted with the cell's own period, and only 55% of the Hf and Zr that could have eight bonds keep them. That can halve its permittivity. The other methods are in a less distorted form.", "In r²SCAN+rVV10 the tetragonal cell would deform if it were wholly free, so its permittivity is only that of a held cell. The other methods weren't tested for that."]}, "run_times": ["one phase's search with PET-MAD, and its r²SCAN+rVV10 relaxations in our DFT code, 6 runs (95 atoms): 402 to 1,443 s each on 8 vCPUs (AMD EPYC).", "r²SCAN+rVV10 relaxations and responses to fields and strains, for 3 phases, in our DFT code (95 atoms): 3,178 s on 16 vCPUs (AMD EPYC).", "the phases relaxed again in r²SCAN, in our DFT code, with steps from PET-MAD (95 atoms): 246 s on 8 vCPUs (AMD EPYC).", "r²SCAN relaxations and responses to fields and strains, for 3 phases, in our DFT code (95 atoms): 1,671 s on 16 vCPUs (AMD EPYC).", "the phases relaxed again in PBEsol, in our DFT code, with steps from PET-MAD (95 atoms): 129 s on 8 vCPUs (AMD EPYC).", "PBEsol relaxations and responses to fields and strains, for 3 phases, in our DFT code (95 atoms): 2,139 s on 16 vCPUs (Intel Xeon).", "the phases relaxed again in LDA, in our DFT code, with steps from PET-MAD (95 atoms): 146 s on 8 vCPUs (AMD EPYC).", "LDA relaxations and responses to fields and strains, for 3 phases, in our DFT code (95 atoms): 1,002 s on 16 vCPUs (AMD EPYC).", "HSE06 relaxations and responses to fields and strains, for 3 phases, in our DFT code (95 atoms): 329 s on one H200."]}